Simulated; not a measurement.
{"material": "amorphous Nb₃₅Ti₃₅Ta₃₀ oxide", "nominal_atomic_percent": {"Nb": 10.53, "O": 69.92, "Ta": 9.02, "Ti": 10.53}, "how_its_cells_were_made": "The learned potential PET-MAD-S 1.6 cooled 6 melts of about 102 atoms (starting temperature 4100 to 4500 K) at 90 to 99 K/ps, with its pressure corrected to DFT's, to 45% of their starting temperature, and then to 300 K in a few ps. VASP, in r²SCAN+rVV10 without spin, then relaxed each glass's atoms and volume at 0 K. Springs kept the hot anions from pairing. So fast a quench leaves more disorder than a real glass has, and the composition may really crystallise or unmix.", "cell": "Number 1 of 6. One cell's values scatter about the glass's.", "atoms_in_the_cell": {"Nb": 11, "O": 72, "Ta": 9, "Ti": 11}, "structure": {"method": "A learned potential's quench, last relaxed in r²SCAN+rVV10 by our DFT code.", "cubic_cell_side_angstrom": 11.227, "positions_angstrom": {"Nb": [[0.54, 8.02, 9.12], [5.85, 3.56, 8.47], [11.21, 0.07, 10.87], [5.51, 6.69, 2.75], [8.49, 9.71, 9.38], [9.02, 4.63, 6.93], [8.63, 7.4, 1.37], [8.14, 10.6, 1.45], [10.47, 9.95, 4.14], [9.95, 5.12, 10.61], [2.24, 11.04, 6.97]], "O": [[2.07, 7.22, 9.66], [0.51, 9.65, 10.09], [7.81, 1.49, 1.47], [2.05, 7.2, 4.27], [10.68, 6.97, 10.15], [4.66, 7.24, 10.28], [9.73, 5.79, 1.56], [8.85, 9.09, 0.19], [2.99, 3.71, 2.55], [0.55, 1.56, 10.04], [4.87, 0.52, 4.44], [8.33, 6.32, 10.88], [4.97, 3.18, 4.72], [4.12, 2.86, 8.93], [4.12, 7.24, 1.78], [10.6, 3.72, 6.51], [2.61, 2.76, 11.21], [5.0, 4.62, 7.1], [11.15, 8.11, 4.97], [8.56, 8.55, 5.04], [5.13, 10.25, 9.06], [5.76, 4.87, 2.05], [7.16, 8.21, 9.3], [6.4, 10.8, 2.67], [2.92, 1.89, 6.3], [5.84, 1.64, 7.22], [3.3, 7.11, 6.51], [10.1, 8.13, 2.56], [0.92, 9.3, 3.09], [9.07, 6.53, 6.86], [9.21, 3.32, 2.94], [3.69, 9.87, 2.48], [1.57, 7.74, 1.31], [6.55, 7.29, 0.94], [0.01, 0.39, 3.69], [8.26, 4.69, 5.14], [7.57, 10.78, 8.24], [4.12, 10.99, 6.79], [9.73, 8.85, 8.24], [2.75, 0.42, 9.1], [5.88, 8.18, 3.97], [0.82, 1.09, 6.99], [0.94, 2.75, 4.51], [6.41, 2.4, 10.12], [2.95, 5.39, 0.26], [5.29, 2.13, 1.98], [7.75, 8.9, 2.33], [4.6, 5.69, 4.18], [1.49, 3.46, 8.28], [0.41, 7.39, 7.22], [0.33, 2.61, 1.67], [1.05, 5.49, 2.27], [9.59, 4.76, 8.86], [10.62, 5.85, 4.1], [4.62, 0.36, 0.41], [2.06, 9.94, 5.39], [9.57, 11.16, 9.87], [8.77, 10.71, 3.54], [6.54, 10.27, 5.87], [2.82, 1.13, 2.93], [7.07, 10.92, 11.15], [7.59, 3.61, 7.57], [1.85, 9.35, 7.78], [2.35, 4.5, 5.94], [6.24, 5.09, 9.51], [10.35, 10.15, 5.94], [7.74, 6.41, 2.96], [0.45, 4.55, 10.92], [9.25, 3.42, 0.12], [9.93, 0.32, 1.16], [1.35, 11.07, 1.0], [3.12, 9.24, 11.15]], "Ta": [[1.77, 4.21, 1.11], [9.07, 5.11, 3.49], [1.18, 3.0, 6.38], [7.13, 9.56, 4.24], [1.79, 8.12, 5.98], [0.58, 7.17, 3.05], [6.46, 6.83, 10.3], [4.51, 0.33, 2.61], [2.37, 2.32, 9.46]], "Ti": [[1.11, 1.68, 3.09], [3.1, 7.18, 0.03], [5.88, 11.0, 7.47], [4.64, 1.74, 5.75], [9.54, 2.33, 1.46], [6.29, 1.45, 0.34], [4.73, 3.69, 2.95], [3.89, 10.59, 10.25], [3.87, 5.44, 5.89], [9.81, 8.15, 6.41], [2.09, 9.53, 1.68]]}}, "density": {"method": "The volume that VASP's r²SCAN+rVV10 gave after the learned potential's quench.", "known_error": "It was 4% from the measured density (root mean square) in 45 oxide glasses and dense films.", "g_per_cm3": 5.08}, "thermal_conductivity": {"method": "Calculated by the harmonic theory of Allen and Feldman, in r²SCAN+rVV10 without spin, by our plane-wave PAW DFT code. That relaxed the cell's atoms again at its volume, to 0.003 eV/Å, and found its force constants by perturbation theory, at 500 eV and Γ. They were interpolated to 4×4×4 wavevectors, with the long-ranged forces of the Born charges. A mode's diffusivity sums its couplings to the others by the heat flux, and we gave that sum's delta function a Gaussian's standard deviation of 1.1 meV, which is four spacings of the lower half of the modes. The modes have Bose–Einstein statistics, and the structure is frozen at every temperature. Anharmonicity, the long free paths of sound waves, any electrons' heat and a film's interfaces are left out.", "known_error": "It usually reads low, and it failed its check on films. For about 55 bulk oxide glasses at room temperature, it gave a median 0.8 of the measured value, and 0.65 to 1.1 for eight in ten. About a quarter of those were measured as diffusivities, which we multiplied by our own heat capacities. For 19 oxide and nitride films the median was 0.8 too, but that range was 0.5 to 1.6, and it predicted the changes between one laboratory's films no better than assuming none. In–Zn and In–Ga–Zn oxides read 0.45 to 0.75, and no oxide of Hf or Zr could be checked. Other temperatures are nearly unchecked, and the cold values can be much lower still, as Si₃N₄'s was at 100 K.", "at_300_k_w_per_m_k": 0.818, "along_x_y_and_z_at_300_k_w_per_m_k": [0.841, 0.812, 0.803], "by_temperature_w_per_m_k": {"100 K": 0.412, "150 K": 0.571, "200 K": 0.682, "250 K": 0.761, "300 K": 0.818, "400 K": 0.893, "500 K": 0.936, "600 K": 0.963}}, "dielectric_response": {"method": "Perturbation theory in r²SCAN+rVV10 by our DFT code, on a shifted 2×2×2 mesh, with the ions' part from the harmonic modes at Γ. One soft mode can dominate that part in a cell.", "known_error": "These weren't themselves checked against measurements. In 356 oxide cells both constants were a median 2% above those of a method in VASP, whose static constant erred by about 25% against measured oxides. That one was 1.6 to 1.8 times too high for five of nine films with much La or Zr, and only 0.4 to 0.6 of the four highest measured constants, those of Nb₂O₅, SrTa₂O₆, LaLuO₃ and a bismuth borate.", "electronic_dielectric_constant": 4.71, "static_dielectric_constant": 26.1, "mean_born_charges_e": {"Nb": 6.52, "O": -2.62, "Ta": 6.59, "Ti": 5.23}}, "run_times": ["r²SCAN+rVV10 relaxation, perturbation theory with a field and Allen–Feldman sums in our DFT code (103 atoms): 636 s on 16 vCPUs (AMD EPYC)."]}